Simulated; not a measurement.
{"reaction": "Be(OEt)2 → Be(OEt) + OEt", "what": "Loss of OEt from diethoxoberyllium as a radical, in the gas", "ligands": {"OEt": "ethoxo"}, "about": "Each species is calculated as one uncharged molecule in vacuum, in its lowest form found, whatever its form in a real solid, liquid or vapour. Molecules are chosen to fill series, and some have never been made.", "series": ["Loss of OEt from M(OEt)2 as a radical, in the gas", "Loss of X from BeX2 as a radical, in the gas"], "method": {"program": "The DFT code, in Gaussian basis sets, with all electrons and scalar relativity (X2C).", "structures": "Shapes, conformers and spins were searched with the learned potential OrbMol-v2. The lowest few of each spin were then relaxed in PBE0-D3(BJ), which also gave the harmonic vibrations. That used x2c-TZVPPall on C and H, and the energies' basis on other atoms.", "energies": "Single points on those structures, each with a search for lower electronic states, in x2c-TZVPPall (quadruple zeta from K on) with added diffuse functions, and with no counterpoise correction. Open shells are unrestricted, and so is a singlet where that lowers it. Each species has the spin that is lowest in ωB97M-V, which is the main method. ωB97M(2) is a double hybrid.", "CCSD(T)": "On restricted Hartree–Fock orbitals, in x2c-TZVPPall, plus MP2's change on going to x2c-QZVPPall with added diffuse functions. Hf to Hg instead have cc-pwCVTZ-PP and cc-pwCVQZ-PP, with core potentials. The valence is correlated, with any shells just under it, and the rest is frozen. It isn't extrapolated to a complete basis.", "thermal_terms": "An ideal gas at 1 bar, of rigid rotors with PBE0-D3(BJ)'s unscaled harmonic vibrations. The entropy of modes under about 100 cm⁻¹ is damped by Grimme's formula. Only one conformer counts, so entropies and free energies of floppy molecules are rough. All the methods share these terms, and the spin–orbit shift.", "charges_and_bond_orders": "Intrinsic charges and spin populations come from the DFT code's own form of intrinsic atomic orbitals, and bond orders are Wiberg–Mayer indices in similar orbitals.", "spin_orbit_coupling": "Only degenerate radicals' first-order lowering is counted, from their PBE0 orbitals, or for a free atom from the DFT code's built-in PBE atom."}, "check_against_measurements": "This reaction counts as unchecked, as the check had too few cases like it. On 36 measured main-group bond enthalpies (nearly all to H, halogens or alkyls, and none of them to Ga or In), ωB97M-V is off by a mean of 10 kJ/mol (3.1%), and passes the marks that were set beforehand.", "check_of_the_search": "Of 139 random reactions that were searched again, with 2.5 times the effort and other random starts, 0 of 263 species and 2 of 32 saddles came out over 4 kJ/mol lower. The largest fall in a barrier was 41 kJ/mol (13%). The reaction enthalpies moved by a mean of 0.1 kJ/mol (0.04%). That leaves out 1 whose repeat hadn't ended.", "products_less_reactants": {"enthalpy_at_298_K_kJ_per_mol": {"ωB97M-V": 513.3, "PBE0-D3(BJ)": 482.5, "r²SCAN-D4": 476.1, "ωB97M(2)": 502.3, "CCSD(T)": 516.9}, "agreement": "The 5 values agree on its sign. They span 41 kJ/mol, or 8% of ωB97M-V's.", "its_parts_kJ_per_mol": {"ωB97M-V electronic energy": 529.6, "spin–orbit shift": 0.0, "PBE0-D3(BJ) zero-point energy": -18.7, "heating to 298 K": 2.3}, "PBE0-D3(BJ)_entropy_at_298_K_J_per_mol_K": 179, "ωB97M-V_Gibbs_energy_at_1_bar_kJ_per_mol": {"298 K": 460, "500 K": 421, "700 K": 381}, "D3(BJ)_dispersion's_part_of_PBE0's_value_kJ_per_mol": 4.9}, "the_broken_bond_in_PBE0-D3(BJ)": {"ligand": "OEt", "distances_Å": {"Be–O": 1.413}, "bond_order": 0.44, "relaxed_force_constant_N_per_m": 408, "ligand's_intrinsic_charge_e": -0.83, "ligand's_Bader_charge_e": -0.86, "electronic_energy_to_part_the_unrelaxed_fragments_kJ_per_mol": 507, "their_relaxation_afterwards_kJ_per_mol": {"the rest": -5, "the ligand": -4}}, "ceilings_on_the_rate": {"method": "A rough ceiling, as no path was searched: the equilibrium constant, times the rate at which the two products would rejoin if every collision of hard spheres 5 Å across did so, and at most kT/h. A barrier to rejoining, a change of spin or the need to line up makes the real rate lower, perhaps by powers of ten. It's the forward rate alone, in the high-pressure limit, so a small molecule at a reactor's pressure can be far slower, and a surface far faster. The rates aren't checked against measurements, and an error of 10 kJ/mol changes one 8-fold at 300 °C. The methods share their entropies, whose error can be tenfold too, and isn't in the spread.", "200 °C": {"log10_of_the_rate_per_s": {"ωB97M-V": -37.1, "PBE0-D3(BJ)": -33.7, "r²SCAN-D4": -33.0, "ωB97M(2)": -35.9, "CCSD(T)": -37.5}, "spread_across_methods_in_powers_of_ten": 4.5, "in_ωB97M-V": {"set_by": "the products' parting", "ΔH_kJ_per_mol": 513, "log10_of_the_prefactor_of_exp(−ΔH/RT)_per_s": 19.5}}, "300 °C": {"log10_of_the_rate_per_s": {"ωB97M-V": -27.2, "PBE0-D3(BJ)": -24.4, "r²SCAN-D4": -23.8, "ωB97M(2)": -26.2, "CCSD(T)": -27.5}, "spread_across_methods_in_powers_of_ten": 3.7, "in_ωB97M-V": {"set_by": "the products' parting", "ΔH_kJ_per_mol": 512, "log10_of_the_prefactor_of_exp(−ΔH/RT)_per_s": 19.5}}, "400 °C": {"log10_of_the_rate_per_s": {"ωB97M-V": -20.2, "PBE0-D3(BJ)": -17.8, "r²SCAN-D4": -17.3, "ωB97M(2)": -19.3, "CCSD(T)": -20.5}, "spread_across_methods_in_powers_of_ten": 3.2, "in_ωB97M-V": {"set_by": "the products' parting", "ΔH_kJ_per_mol": 511, "log10_of_the_prefactor_of_exp(−ΔH/RT)_per_s": 19.5}}}, "species": [{"species": "Be(OEt)2", "name": "diethoxoberyllium", "formula": "C4H10BeO2", "spin": "singlet", "starts_relaxed": {"by the learned potential": 32, "by DFT, until clearly higher": 3}, "in_PBE0-D3(BJ)": {"bonds_to_the_centre": [{"ligand": "OEt", "count": 2, "distances_Å": {"Be–O": 1.413}, "bond_order": 0.44, "relaxed_force_constant_N_per_m": 408, "ligand's_intrinsic_charge_e": -0.83}], "angles_degrees": {"O–Be–O": [176]}, "centre's_charge_e": {"intrinsic": 1.66, "Bader": 1.72}, "dipole_moment_D": 1.31, "highest_filled_level_eV": -7.69, "orbital_gap_eV": 7.41, "zero_point_energy_kJ_per_mol": 375.2, "entropy_at_298_K_J_per_mol_K": 404, "strongest_harmonic_infrared_bands_[cm⁻¹,km/mol]": [[337, 113], [1382, 111], [1595, 858], [3012, 161], [3118, 142]], "atoms_Å": "Be 0.000 0.000 0.000; C 0.171 -2.011 2.417; C -1.029 -1.120 2.178; O -0.879 -0.300 1.065; H 0.342 -2.667 1.560; H 1.071 -1.412 2.578; H 0.021 -2.639 3.298; H -1.927 -1.735 2.048; H -1.204 -0.491 3.059; C 2.585 1.758 -0.370; C 1.915 1.038 -1.520; O 0.800 0.308 -1.123; H 3.456 2.319 -0.716; H 2.921 1.046 0.388; H 1.894 2.462 0.101; H 2.630 0.359 -1.999; H 1.610 1.764 -2.284"}}, {"species": "Be(OEt)", "name": "ethoxoberyllium", "formula": "C2H5BeO", "spin": "doublet", "⟨S²⟩_in_ωB97M-V": 0.751, "starts_relaxed": {"by the learned potential": 24, "by DFT, until clearly higher": 1}, "in_PBE0-D3(BJ)": {"bonds_to_the_centre": [{"ligand": "OEt", "count": 1, "distances_Å": {"Be–O": 1.375}, "bond_order": 0.4, "relaxed_force_constant_N_per_m": 592, "ligand's_intrinsic_charge_e": -0.93}], "centre's_charge_e": {"intrinsic": 0.93, "Bader": 0.88}, "centre's_intrinsic_spin_population": 0.93, "dipole_moment_D": 1.37, "highest_filled_level_eV": -5.63, "orbital_gap_eV": 4.18, "zero_point_energy_kJ_per_mol": 187.4, "entropy_at_298_K_J_per_mol_K": 304, "strongest_harmonic_infrared_bands_[cm⁻¹,km/mol]": [[1386, 61], [1408, 112], [1477, 209], [1527, 87], [3024, 60]], "atoms_Å": "Be 0.000 0.000 0.000; C -0.077 0.454 -3.532; C -0.746 -0.534 -2.601; O -0.403 -0.305 -1.279; H -0.362 0.253 -4.567; H 1.009 0.381 -3.453; H -0.373 1.475 -3.285; H -1.835 -0.467 -2.703; H -0.460 -1.557 -2.871"}}, {"species": "OEt", "name": "ethoxyl radical", "formula": "C2H5O", "smiles": "CC[O]", "spin": "doublet", "⟨S²⟩_in_ωB97M-V": 0.754}], "run_times": ["search over shapes, conformers and spins, with the learned potential OrbMol-v2, 3 runs (8 to 17 atoms): 22 to 112 s each on 4 vCPUs (AMD EPYC).", "PBE0-D3(BJ) relaxations and vibrations, in the DFT code (17 atoms): 94 s on 8 vCPUs (AMD EPYC).", "single points in four functionals, with PBE0's charges and bond orders, in the DFT code (17 atoms): 70 s on 8 vCPUs (AMD EPYC).", "PBE0-D3(BJ) relaxations and vibrations, in the DFT code, 2 runs (8 to 9 atoms): 45 to 56 s each on 4 vCPUs (AMD EPYC).", "single points in four functionals, with PBE0's charges and bond orders, in the DFT code, 2 runs (8 to 9 atoms): 31 to 41 s each on 4 vCPUs (AMD EPYC).", "CCSD(T) in a triple-zeta basis, and MP2 in a quadruple-zeta one, in the DFT code (17 atoms): 117 s on 16 vCPUs (AMD EPYC).", "CCSD(T) in a triple-zeta basis, and MP2 in a quadruple-zeta one, in the DFT code, 2 runs (8 to 9 atoms): 27 to 39 s each on 8 vCPUs (AMD EPYC).", "PBE0-D3(BJ) single points of the two unrelaxed fragments, in the DFT code (8 atoms): 10 s on 4 vCPUs (AMD EPYC)."]}